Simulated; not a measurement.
{"formula": "NaCo2CrF8", "space_group": "Cmmm", "property": "relaxed structure and formation energy", "method": {"name": "r²SCAN+U (U = 2.3 eV on Co and 1 eV on Cr)", "program": "dft", "known_error": "On oxides and halides with a U in our tests, it missed measured formation enthalpies by 0.03 eV per atom and volumes by 1% on average. Its competing phases and elements may have used any of our builds. Put on one zero, their energies agreed within 0.13 meV per atom in nine of ten, but about one magnetic run in fifty ended in another state."}, "notes": ["A learned potential took the relaxation's first steps, and DFT finished it. No distortion of lower symmetry was looked for, except any that an order of spins or orbitals brings, so the crystal may be unstable against one.", "The hull is built from a list of measured and predicted phases of these elements, in the same method. Most of those were relaxed by a learned potential and then loosely by DFT, which in a few left the potential's cell as it was.", "The energies of the metals with a U, and of O₂, F₂ and Cl₂, each have a shift that is fitted to measured formation enthalpies.", "In our tests on fluorides of Cr and Co, the method favoured the metal's higher valence by about 0.2 eV per metal atom, which bears on the energy above the hull.", "A label such as F1 counts that element's sites, in the structure's order.", "The formation energy is relative to bcc Na, Co's fitted energy, Cr's fitted energy and F₂'s fitted energy.", "Our list of phases has no other structure of this formula, so none was compared.", "Its gap is called direct or indirect in the zone of the magnetic cell, which is twice as large as the crystal's primitive cell and folds its bands.", "In our tests on five chlorides and bromides, the gap in r²SCAN with a U was up to 1.5 eV too narrow. We have tested no fluoride, whose gap may be several eV too narrow.", "r²SCAN+U can choose the wrong magnetic order, or give one to a crystal that really has none."], "caution": "Some of these results are doubtful; see the notes after them.", "values": {"formation_energy_eV_per_atom": -2.695, "energy_above_hull_meV_per_atom": 24, "band_gap_eV": 2.97, "gap_is_direct": false, "least_direct_gap_eV": 3.05, "density_g_per_cm3": 4.0, "volume_Å3_per_atom": 11.92, "magnetic_order": "antiferromagnetic", "kind_of_order_is_decided_in_this_method": false, "net_moment_μB_per_formula_unit": 0.0, "dimensions_of_bonding": 3, "is_polar": false, "nearest_neighbours_Å": {"Cr–F": 1.91, "Co–F": 2.01, "Na–F": 2.13}, "neighbours": {"Na": "6 F (2 at 2.13 and 4 at 2.24 Å) [NaF₆ octahedron, angles 72 to 108°]", "Co": "6 F (2 at 2.01, 2 at 2.04 and 2 at 2.13 Å) [CoF₆ octahedron, angles 75 to 102°]", "Cr": "6 F (4 at 1.91 and 2 at 1.96 Å) [CrF₆ octahedron, angles 87 to 93°]", "F1": "2 Co at 2.01 Å and 1 Na at 2.13 Å", "F2": "1 Cr at 1.96 Å and 2 Co at 2.13 Å", "F3": "1 Cr at 1.91 Å, 1 Co at 2.04 Å and 1 Na at 2.24 Å"}, "shortest_distances_of_other_pairs_Å": {"Co–Co": 3.19, "Na–Cr": 3.2, "Na–Co": 3.7, "Co–Cr": 3.7}, "lowest_mixture_of_other_formulas": [{"formula": "CoF2", "space_group": "P4_2/mnm", "share_of_atoms": 0.5, "formation_energy_eV_per_atom": -2.363, "structure_is_from": "the Materials Project"}, {"formula": "NaCrF4", "space_group": "P2_1/c", "share_of_atoms": 0.5, "formation_energy_eV_per_atom": -3.074, "structure_is_from": "the Materials Project"}], "energy_above_that_mixture_meV_per_atom": 24}, "structure": {"cell": {"a": 6.671, "b": 6.698, "c": 6.404}, "sites": [["Na", "2a", 0, 0, 0], ["Co", "4l", 0, 0.5, 0.2488], ["Cr", "2d", 0, 0, 0.5], ["F", "4i", 0, 0.3175, 0], ["F", "4j", 0, 0.2921, 0.5], ["F", "8o", 0.1968, 0, 0.2837]], "relaxed_in": "r²SCAN+U (U = 2.3 eV on Co and 1 eV on Cr)", "before_relaxation": {"source": "a calculated one from the Alexandria database", "space_group": "Cmmm", "cell": {"a": 6.771, "b": 6.832, "c": 6.478}, "sites": [["Na", "2a", 0, 0, 0], ["Co", "4l", 0, 0.5, 0.2476], ["Cr", "2d", 0, 0, 0.5], ["F", "4i", 0, 0.3185, 0], ["F", "4j", 0, 0.2929, 0.5], ["F", "8o", 0.1989, 0, 0.283]]}}, "notes_on_the_results": {"notes": ["Through its 6 F, Na shares edges with 2 Cr, and corners with 8 Co. Through its 6 F, Co shares edges with 2 Co, and corners with 4 Na and 4 Cr. Through its 6 F, Cr shares edges with 2 Na, and corners with 8 Co.", "The magnetic order is undecided, since the lowest states are too close to rank with confidence.", "The gap depends on the order: in r²SCAN+U and on the same k-points, another state, with a net moment of 3.0 μB per formula unit, has a gap that is 0.15 eV wider.", "Occupations of the d shells' natural orbitals, out of 1 for each spin, with U = 2.3 eV on Co and 1 eV on Cr: Co, majority 1.00 × 4, 0.99 and minority 1.00 × 2, 0.08 × 2, 0.03; Cr, majority 0.98, 0.97 × 2, 0.24, 0.22 and minority 0.20, 0.19, 0.09 × 2, 0.08.", "The electrons with a U may settle in several states, and this is the lowest that a search found in this cell."]}, "run_times": {"relaxation_and_ground_state": ["The learned potential PET-OMat, first guess at the structure, which DFT may not use (12 atoms): 13 s on 4 vCPUs (Intel Xeon).", "r²SCAN+U single point, 22 runs: from 4 s (12 atoms, 36 k-points, light settings) to 73 s (12 atoms, 256 k-points, spin-polarised) on 4 vCPUs (Intel Xeon), summing to 7.9 min.", "r²SCAN+U single point, 3 runs (24 atoms, spin-polarised): from 10 s (32 k-points, light settings) to 18 s (128 k-points) on 16 vCPUs (Intel Xeon), summing to 40 s.", "r²SCAN+U search for the lowest filling of the orbitals, 2 runs (spin-polarised, light settings): 31 s (24 atoms, 16 k-points) and 44 s (12 atoms, 3×3×3 k-mesh) on 4 vCPUs (Intel Xeon).", "r²SCAN+U relaxation, 3 runs (spin-polarised): from 19 s (12 atoms, 72 k-points, 6 steps) to 41 s (24 atoms, 128 k-points, 5 steps) on 16 vCPUs (Intel Xeon), summing to 89 s.", "r²SCAN+U single point (12 atoms, 72 k-points, spin-polarised): 57 s on 4 vCPUs (Intel Xeon).", "r²SCAN+U single point with band energies, 3 runs (24 atoms, 128 k-points, spin-polarised): from 24 s (bands at 19 k-points) to 31 s (bands at 10 k-points) on 16 vCPUs (Intel Xeon), summing to 85 s.", "Together these used 98 vCPU-minutes."]}}